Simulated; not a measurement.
{"formula": "Mo2(PO4)3", "space_group": "P1", "property": "surface energy and band edges", "of": {"face": "(0 1 1)", "terminations": ["2 O (out of 3 O), with O at 1.19 Å beneath it as cut", "O (out of 3 O), with O at 0.13 Å beneath it as cut"]}, "method": {"name": "r²SCAN+U (U = 2.7 eV on Mo) on a slab", "program": "dft"}, "notes": ["The cut shares one plane's atoms unevenly between the two sides, and a face that ends in a whole plane can have very different values.", "The cut breaks 5.2 Mo–O (1.96 to 1.99 Å) bonds per nm², for the two new faces together.", "The slab's two sides differ, so its energy and stress are their means, and any pair of numbers is in the order of the terminations.", "In the slab's middle, the orbitals that have a U started from the crystal's own filling. Near its faces they went on from a thinner slab's, which had started from that too. The free atoms were slightly shaken. The outer ions' other fillings weren't searched, and one may lie lower.", "The slab is bare and stoichiometric. A learned potential (PET-OMat) chose its cut and starting positions, from which r²SCAN+U relaxed it, with its middle held.", "The remaining notes are on the crystal's structure and ground state.", "The gap in r²SCAN+U may be too narrow, but a U on Mo or W can also open a gap in a crystal that is really a metal.", "r²SCAN+U can choose the wrong magnetic order, or give one to a crystal that really has none."], "caution": "Some of these results are doubtful; see the notes after them.", "structure": {"cell": {"a": 8.566, "b": 8.608, "c": 8.887, "alpha": 61.16, "beta": 61.39, "gamma": 60.29}, "sites": [["Mo", "1a", 0, 0, 0], ["Mo", "1a", 0.2108, 0.2272, 0.3598], ["Mo", "1a", 0.4933, 0.5018, 0.511], ["Mo", "1a", 0.7141, 0.7217, 0.8646], ["P", "1a", 0.1071, 0.8238, 0.6909], ["P", "1a", 0.3167, 0.6134, 0.1857], ["P", "1a", 0.3946, 0.1084, 0.6813], ["P", "1a", 0.5965, 0.9047, 0.1779], ["P", "1a", 0.8246, 0.3932, 0.6821], ["P", "1a", 0.8816, 0.333, 0.1868], ["O", "1a", 0.0658, 0.2671, 0.2317], ["O", "1a", 0.1008, 0.8249, 0.8664], ["O", "1a", 0.1491, 0.8011, 0.1641], ["O", "1a", 0.1544, 0.9913, 0.5298], ["O", "1a", 0.2117, 0.0809, 0.842], ["O", "1a", 0.259, 0.6379, 0.6645], ["O", "1a", 0.2749, 0.4555, 0.1928], ["O", "1a", 0.3429, 0.5609, 0.3638], ["O", "1a", 0.3491, 0.1741, 0.5051], ["O", "1a", 0.4264, 0.2622, 0.6858], ["O", "1a", 0.4442, 0.0918, 0.2044], ["O", "1a", 0.495, 0.6312, 0.0267], ["O", "1a", 0.5551, 0.9222, 0.6917], ["O", "1a", 0.5727, 0.7371, 0.3433], ["O", "1a", 0.6014, 0.8957, 0.0085], ["O", "1a", 0.6373, 0.445, 0.6613], ["O", "1a", 0.7177, 0.3412, 0.3623], ["O", "1a", 0.7875, 0.922, 0.1405], ["O", "1a", 0.82, 0.5372, 0.7383], ["O", "1a", 0.8631, 0.1971, 0.8248], ["O", "1a", 0.8708, 0.5209, 0.0385], ["O", "1a", 0.9035, 0.1796, 0.1309], ["O", "1a", 0.9164, 0.8332, 0.7071], ["O", "1a", 0.9839, 0.3867, 0.5011]], "relaxed_in": "r²SCAN+U (U = 2.7 eV on Mo)", "starting_structure": "a calculated one from the Materials Project", "slab": {"atoms": 102, "thickness_A": 18.6, "surface_cell": {"a": 8.57, "b": 8.9, "gamma": 89.9}}}, "values": {"mean_surface_energy_J_per_m2": null, "ionisation_energy_eV": null, "electron_affinity_eV": null}, "ground_state": {"method": "r²SCAN+U", "program": "dft", "energy_above_hull_meV_per_atom": 17, "magnetic_order": "ferrimagnetic", "kind_of_order_is_decided_in_this_method": false}, "notes_on_the_results": {"notes": ["Those differ slightly, which adds to the error of any difference between the runs, and can by itself fail a check.", "The slab, or the cell that it's set against, may not have kept the crystal's state of spins and orbitals. So its figures are unreliable, and none is given as a value.", "The remaining notes are on the crystal's structure and ground state.", "The crystal's relaxation began in space group C2 with 34 atoms in the primitive cell, and didn't keep that symmetry.", "Another structure of this formula, one from the Materials Project in space group P2_1/c, lies 17 meV per atom below the crystal.", "The magnetic order is undecided, since the lowest states are too close to rank with confidence.", "The gap depends on the order: in r²SCAN+U and on the same k-points, another state, with opposed spins and no net moment, has a gap that is 0.07 eV wider."], "on_the_method": {"known_error": "None applies, since it gives no value."}}, "run_times": {"this_property": ["The learned potential PET-OMat, first guess at the structure, which DFT may not use (34 atoms): 22 s on 4 vCPUs (AMD EPYC).", "The learned potential PET-OMat, screening and relaxations of candidate slabs, 5 runs: from 2.3 min (at most 96 atoms, 1 face) to 14 min (at most 200 atoms, 8 faces) on 16 vCPUs, summing to 35 min.", "r²SCAN+U single point, 29 runs (spin-polarised): from 27 s (34 atoms, 36 k-points) to 28 min (102 atoms, 49 k-points, cell with vacuum) on 16 vCPUs (AMD EPYC), summing to 4.2 h.", "r²SCAN+U relaxation in a fixed cell, 12 runs (spin-polarised): from 78 s (34 atoms, 36 k-points, 8 steps) to 30 min (102 atoms, 25 k-points, cell with vacuum, 12 steps) on 16 vCPUs (AMD EPYC), summing to 77 min.", "r²SCAN+U relaxation in a fixed cell, 2 runs (68 atoms, 4 k-points, spin-polarised, cell with vacuum): 31 min (18 steps) and 42 min (25 steps) on 16 vCPUs (AMD EPYC).", "r²SCAN+U single point with band energies, 2 runs (spin-polarised): 38 s (34 atoms, 3×3×3 k-mesh, bands at 1 k-point) and 6.5 min (102 atoms, 16 k-points, bands at 20 k-points, cell with vacuum) on 16 vCPUs (AMD EPYC).", "HSE06 single point with band energies, 2 runs (34 atoms, 3×3×3 k-mesh, bands at 5 k-points, spin-polarised): 2.0 to 2.1 min each on 32 vCPUs (AMD EPYC).", "PBEsol+U single point, 2 runs (34 atoms, 8 k-points, spin-polarised): 28 to 29 s each on 4 vCPUs (AMD EPYC).", "PBEsol+U search for the lowest filling of the orbitals (34 atoms, 8 k-points, spin-polarised, light settings): 3.1 min on 4 vCPUs (AMD EPYC).", "Together these used 120 vCPU-hours.", "These runs were for 6 cuts of its faces together."]}}